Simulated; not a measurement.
{"formula": "Li2MoOF5", "space_group": "Cm", "property": "electric field gradients and quadrupole couplings", "method": {"name": "r²SCAN+U (U = 2.7 eV on Mo)", "program": "dft", "known_error": "In our tests on 74 crystals, none a known magnet or with a U, 83 quadrupole couplings lay typically 10% from the measured ones, but small ones can be far off, and in four salts with nearly degenerate d orbitals Fe's Mössbauer splittings were mostly 1.6 to 3 times too large."}, "notes": ["The gradients are for atoms at rest. Vzz is the tensor's principal value of largest size. A coupling is the size of eQVzz/h, for the isotope's tabulated quadrupole moment Q (Stone, IAEA, INDC(NDS)-0833, 2021). A site's number counts its element's sites in the structure's order.", "The gradients are those of the magnetic state, whose order, uneven filling of the orbitals or slight distortion can give a site a gradient or an asymmetry that the structure's symmetry forbids. Where it makes a site's atoms differ, the largest is given. An NQR line leaves out the hyperfine field of that order, which would split it.", "The remaining notes are on the crystal's structure and ground state.", "The gap in r²SCAN+U may be too narrow, but a U on Mo or W can also open a gap in a crystal that is really a metal.", "r²SCAN+U can choose the wrong magnetic order, or give one to a crystal that really has none.", "A U can give moments to a compound with one d electron that really has none, as it does the metal SrVO₃, and VO₂, whose ions really pair."], "caution": "Some of these results are doubtful; see the notes after them.", "values": {"sites": {"Li": {"Vzz_1e21_V_per_m2": 0.041, "asymmetry": 0.83, "Vzz_axis": "at 24° to its shortest bond (to F)", "isotope": "7Li", "quadrupole_coupling_size_MHz": 0.04, "highest_NQR_line_MHz": 0.022}, "Mo": {"Vzz_1e21_V_per_m2": 1.59, "asymmetry": 0.78, "isotope": "95Mo", "quadrupole_coupling_size_MHz": 0.844, "highest_NQR_line_MHz": 0.231}, "O": {"Vzz_1e21_V_per_m2": -3.9, "asymmetry": 0.07, "isotope": "17O", "quadrupole_coupling_size_MHz": 2.41, "highest_NQR_line_MHz": 0.724}, "F1": {"Vzz_1e21_V_per_m2": 5.33, "asymmetry": 0.47}, "F2": {"Vzz_1e21_V_per_m2": 9.86, "asymmetry": 0.28}, "F3": {"Vzz_1e21_V_per_m2": 9.7, "asymmetry": 0.33}}}, "structure": {"cell": {"a": 4.891, "b": 8.585, "c": 4.523, "beta": 90.1}, "sites": [["Li", "4b", 0, 0.1653, 0], ["Mo", "2a", 0.4862, 0, 0.5045], ["O", "2a", 0.2079, 0, 0.7239], ["F", "2a", 0.8247, 0, 0.2364], ["F", "4b", 0.1843, 0.3376, 0.7274], ["F", "4b", 0.3534, 0.1602, 0.2234]], "relaxed_in": "r²SCAN+U (U = 2.7 eV on Mo)", "starting_structure": "a guess, made by putting other elements into another crystal's structure, and relaxing or resizing it with learned potentials"}, "ground_state": {"method": "r²SCAN+U", "program": "dft", "energy_above_hull_meV_per_atom": 0, "magnetic_order": "ferromagnetic", "kind_of_order_is_decided_in_this_method": false}, "notes_on_the_results": {"notes": ["Where the asymmetry is near 1, Vzz's sign and axis say little.", "The remaining notes are on the crystal's structure and ground state.", "The magnetic order is undecided, since the lowest states are too close to rank with confidence.", "The gap depends on the order: in r²SCAN+U and on the same k-points, another state, with opposed spins and no net moment, has a gap that is 0.07 eV wider.", "The electrons with a U may settle in several states, and this is the lowest that a search found in this cell."]}, "run_times": {"this_property": ["r²SCAN+U single point with electric field gradients (9 atoms, 448 k-points, spin-polarised): 27 s on 16 vCPUs (Intel Xeon)."]}}